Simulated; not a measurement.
{"formula": "C8H14O6", "space_group": "P2_1", "property": "orbital make-up of the electronic states", "method": {"name": "r²SCAN+rVV10, with Löwdin's projections of the states", "program": "our DFT code", "known_error": "In our tests on 61 crystals, our DFT code and VASP agreed within 0.05 eV on a centre and 1 point on a share nine times in ten, but another choice of orbitals often changes a share by 10 to 60% of itself, and typically moves a centre by 0.1 eV, or by 0.3 for an early metal's d and 0.7 for a metal's p."}, "notes": ["Our DFT code projects the states on free atoms' orbitals, made orthogonal by Löwdin's method, and our own script averages over energy, so counts and shares are approximate.", "A shell's centre is the mean energy of the middle 80% of its filled states, over all its element's atoms, and its marks are the means around their 10% and 90% points. Its count includes its share of the bonds, so a formally empty shell has one too.", "What a shell has below the lowest energy that is counted, as in the 2s bands of N, O and F, is left out, so its count can be short.", "Energies are from the valence-band top, and states are counted down to −12 eV. A shell may have gaps between its marks, so its centre is a mean and needn't be a level. Weight in a distant band can pull a mark far out, and the centre too.", "The shares of the highest filled and the lowest empty state are means over any states that are degenerate with them. Those within 0.3 eV can differ, since a flatter band nearby can outweigh that state.", "The rest of the states lies in shells that aren't named, such as most elements' outer s, or in no orbital, as between the atoms.", "The remaining notes are on the crystal's structure and ground state.", "In a crystal of molecules, the gap in r²SCAN+rVV10 was typically 35 to 45% narrower than by G₀W₀ in our tests."], "values": {"filled_shells": {"C 2p": {"electrons_per_atom": 2.6, "centre_eV": -5.07, "lower_mark_eV": -8.7, "upper_mark_eV": -1.9}, "H 1s": {"electrons_per_atom": 0.6, "centre_eV": -5.13, "lower_mark_eV": -9.6, "upper_mark_eV": -2.2}, "O 2p": {"electrons_per_atom": 4.7, "centre_eV": -3.86, "lower_mark_eV": -8.4, "upper_mark_eV": -0.8}}, "shares_within_0.3_eV_of_the_valence_band_top_percent": {"O 2p": 65, "C 2p": 29, "H 1s": 3, "the rest": 3}, "shares_within_0.3_eV_of_the_conduction_band_bottom_percent": {"C 2p": 52, "O 2p": 39, "H 1s": 2, "the rest": 7}, "shares_of_the_highest_filled_state_percent": {"O 2p": 65, "C 2p": 30, "H 1s": 3, "the rest": 2}, "shares_of_the_lowest_empty_state_percent": {"C 2p": 52, "O 2p": 38, "H 1s": 2, "the rest": 8}}, "structure": {"cell": {"a": 5.987, "b": 7.363, "c": 10.675, "beta": 94.26}, "sites": [["C", "2a", 0.0154, 0, 0.3615], ["C", "2a", 0.1632, 0.7032, 0.2913], ["C", "2a", 0.1638, 0.616, 0.085], ["C", "2a", 0.2203, 0.8762, 0.3647], ["C", "2a", 0.2554, 0.4565, 0.1634], ["C", "2a", 0.3435, 0.5538, 0.2864], ["C", "2a", 0.4179, 0.3383, 0.0992], ["C", "2a", 0.4227, 0.1296, 0.7215], ["H", "2a", 0.0038, 0.2865, 0.1222], ["H", "2a", 0.0153, 0.641, 0.3275], ["H", "2a", 0.0395, 0.5327, 0.736], ["H", "2a", 0.1194, 0.4283, 0.5957], ["H", "2a", 0.1449, 0.2475, 0.3888], ["H", "2a", 0.1692, 0.7639, 0.527], ["H", "2a", 0.3045, 0.0201, 0.7365], ["H", "2a", 0.3592, 0.9478, 0.3249], ["H", "2a", 0.3301, 0.2705, 0.0189], ["H", "2a", 0.37, 0.1968, 0.6333], ["H", "2a", 0.4154, 0.2272, 0.7984], ["H", "2a", 0.4825, 0.4088, 0.4293], ["H", "2a", 0.4444, 0.9167, 0.935], ["H", "2a", 0.4878, 0.2352, 0.1644], ["O", "2a", 0.0573, 0.1594, 0.4339], ["O", "2a", 0.0627, 0.3582, 0.1949], ["O", "2a", 0.1076, 0.7517, 0.1598], ["O", "2a", 0.1326, 0.624, 0.9716], ["O", "2a", 0.2945, 0.8281, 0.4894], ["O", "2a", 0.332, 0.4368, 0.3896]], "relaxed_in": "r²SCAN+rVV10", "starting_structure": "a measured one from the Crystallography Open Database"}, "ground_state": {"method": "r²SCAN+rVV10", "program": "our DFT code", "energy_above_hull_meV_per_atom": 184, "magnetic_order": "none"}, "run_times": {"this_property": ["Our DFT code, r²SCAN+rVV10 single point with density of states (56 atoms, 60 k-points, 480-point k-mesh for the density of states): 5.7 min on 16 vCPUs (Intel Xeon)."]}}